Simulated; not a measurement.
{"formula": "Sr2HfVO6", "space_group": "C2/m", "property": "effective masses", "method": {"name": "r²SCAN+U without spin–orbit coupling or phonons, as the bare bands' conductivity masses, averaged over each edge's carriers at 300 K", "program": "The DFT code and BoltzTraP2 26.3.1"}, "notes": ["A carrier's mass is the harmonic mean over directions.", "The distance to the next band is the least at one k-point, among the states within 0.1 eV of the edge.", "The moments are held in their order, which a real crystal may have lost at 300 K. Another order, even of nearly the same energy, can halve or double a heavy mass.", "Values are capped at 50 mₑ. A heavier mass is only rough, and the interpolation's noise can make it far too light.", "These masses can depend strongly on the U, and with the same U two codes differed by a quarter in one of our tests. Real carriers in such a crystal may hop as small polarons, which are left out.", "The remaining notes are on the crystal's structure and ground state.", "r²SCAN+U can choose the wrong magnetic order, or give one to a crystal that really has none.", "A U can give moments to a compound with one d electron that really has none, as it does the metal SrVO₃, and VO₂, whose ions really pair."], "caution": "Some of these results are doubtful; see the notes after them.", "structure": {"cell": {"a": 7.81, "b": 8.077, "c": 5.576, "beta": 134.39}, "sites": [["Sr", "4g", 0, 0.2492, 0], ["Hf", "2c", 0, 0, 0.5], ["V", "2d", 0, 0.5, 0.5], ["O", "4h", 0, 0.2549, 0.5], ["O", "4i", 0.2183, 0, 0.0109], ["O", "4i", 0.3004, 0, 0.5739]], "relaxed_in": "r²SCAN+U (U = 1 eV on V)", "starting_structure": "a calculated one from the Alexandria database"}, "values": {"electron_mass_mₑ": 1.2, "electron_masses_by_direction_mₑ": {"along a": 0.79, "along b": 0.8, "normal to the ab plane": "over 50"}, "electron_density_of_states_mass_mₑ": 2.1, "effective_density_of_conduction_states_at_300_K_per_cm3": 7.9e+19, "distance_to_the_next_conduction_band_of_its_spin_eV": 0.11, "hole_mass_mₑ": 8.6, "hole_masses_by_direction_mₑ": {"along b": 4.9, "normal to the ab plane": 7.1, "along a": "over 50"}, "hole_density_of_states_mass_mₑ": 19, "effective_density_of_valence_states_at_300_K_per_cm3": 2e+21, "distance_to_the_next_valence_band_of_its_spin_eV": 1.2}, "ground_state": {"method": "r²SCAN+U", "program": "dft", "energy_above_hull_meV_per_atom": 22, "magnetic_order": "antiferromagnetic"}, "notes_on_the_results": {"notes": ["Electrons: 0.79 mₑ along a, 0.80 along b and 110 normal to the ab plane, with a harmonic mean of 1.19. Their density-of-states mass, with all bands and valleys, is 2.14 mₑ. At the edge's own wavevector, the next band of its spin lies 0.21 eV higher. Among the states within 0.1 eV of the edge, that vertical distance falls to about 0.11 eV.", "Holes: 4.91 mₑ along b, 7.09 normal to the ab plane and 230 along a, with a harmonic mean of 8.60. Their density-of-states mass, with all bands and valleys, is 18.5 mₑ. At the edge's own wavevector, the next band of its spin lies 1.54 eV lower. Among the states within 0.1 eV of the edge, that vertical distance falls to about 1.20 eV.", "HSE06 puts a band edge in another valley, so the masses may differ from these.", "The gap of these bands, 0.91 eV, is well under HSE06's, 2.41, but HSE06 can overstate the gaps of such compounds, so either may be the nearer.", "The magnetic cell is twice as large as the crystal's primitive cell. That folds the bands, so the next band can be the same one, brought from another wavevector.", "The remaining notes are on the crystal's structure and ground state.", "The crystal's relaxation began in space group P-1 with 10 atoms in the primitive cell, and ended within 0.03 Å of the higher symmetry of space group C2/m."], "on_the_method": {"known_error": "We have no test on magnets or on bands as narrow as its holes', whose masses depend strongly on the functional and the U, and whose real carriers often hop as small polarons."}}, "run_times": {"this_property": ["r²SCAN+U single point with band energies, 6 runs (20 atoms, 196 k-points, spin-polarised): from 33 s (bands at 1 k-point) to 89 s (bands at 320 k-points) on 16 vCPUs (AMD EPYC), summing to 6.5 min.", "BoltzTraP2, band interpolation and Boltzmann transport (20 atoms, 6 bands, 642 irreducible k-points): 9 s on 4 vCPUs (AMD EPYC).", "Together these used 1.8 vCPU-hours."]}}